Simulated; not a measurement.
{"formula": "SrCoF4", "space_group": "I4/mcm", "property": "band gap", "method": {"name": "HSE06, without phonons or spin–orbit coupling", "program": "dft", "known_error": "In our tests on 44 magnetic insulators of 3d metals, HSE06 missed the measured gap, mostly an edge of absorption, by 0.7 eV on average, and was usually too wide."}, "notes": ["Excitations within a partly filled d shell can absorb light far below this gap.", "Coordinates of k are in the reciprocal axes of the conventional cell.", "The remaining notes are on the crystal's structure and ground state.", "r²SCAN+U can choose the wrong magnetic order, or give one to a crystal that really has none."], "caution": "The crystal's structure or ground state is in some doubt; see the notes after the results.", "values": {"band_gap_eV": 4.98, "gap_type": "direct", "valence_top_at": "Γ", "conduction_bottom_at": "Γ", "least_direct_gap_eV": 4.98, "sizes_of_the_largest_moments_within_atomic_spheres_μB": {"Co": 2.6}}, "structure": {"cell": {"a": 5.596, "c": 10.892}, "sites": [["Sr", "4a", 0, 0, 0.25], ["Co", "4d", 0, 0.5, 0], ["F", "16l", 0.185, 0.685, 0.1217]], "relaxed_in": "r²SCAN+U (U = 2.3 eV on Co)", "starting_structure": "a calculated one from the Alexandria database"}, "ground_state": {"method": "r²SCAN+U", "program": "dft", "energy_above_hull_meV_per_atom": 69, "band_gap_eV": 3.96, "magnetic_order": "antiferromagnetic"}, "notes_on_the_results": {"notes": ["The valence bands are as high at the zone-boundary point k = (0.5, 0.5, 0), to within 0.01 eV.", "The remaining notes are on the crystal's structure and ground state.", "Another structure of this formula, one built by analogy with a form of BaCoF₄, in space group Cmc2_1, lies 40 meV per atom below the crystal."]}, "run_times": {"this_property": ["HSE06 single point with band energies (12 atoms, 32 k-points, bands at 1 k-point, spin-polarised): 12 s on 16 vCPUs (AMD EPYC)."]}}